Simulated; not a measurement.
{"formula": "CaSiO3", "space_group": "C2/c", "property": "doping limits", "method": {"name": "r²SCAN supercells of the charged native defects, at one k-point, corrected for their size, and set against HSE06's band edges", "program": "VASP 6.6.1, with our DFT code for the band edges and the permittivity, and pydefect 0.10.1 for the correction", "known_error": "Where two crystals' limits differed by 0.75 eV or more, the one with the lower value had reached the higher measured carrier density in 26 of 26 p-type pairs, mostly against three oxides, and 36 of 47 n-type ones, and in wide gaps the limits can be too hopeful by 0.7 eV or more."}, "notes": ["A limit is the Fermi level at which the first of these native defects costs nothing, and says nothing of whether a dopant dissolves or is shallow.", "The remaining notes are on the crystal's structure and ground state.", "A real form can lie above another if it is made at high pressure or temperature. DFT can also misrank two forms, as r²SCAN puts rutile above anatase, and hcp Co above bcc.", "The gap in r²SCAN is typically 20 to 30% too narrow, by our tests."], "caution": "Some of these results are doubtful; see the notes after them.", "values": {"host_band_gap_eV": 6.54, "p_type_limit_above_valence_band_eV": 1.12, "n_type_limit_below_conduction_band_eV": null, "growth_for_these_limits": "the best for each doping", "are_only_lower_bounds": true}, "structure": {"cell": {"a": 6.826, "b": 11.846, "c": 19.59, "beta": 90.65}, "sites": [["Ca", "4a", 0, 0, 0], ["Ca", "4e", 0, 0.0045, 0.25], ["Ca", "4e", 0, 0.3288, 0.25], ["Ca", "4e", 0, 0.6578, 0.25], ["Ca", "8f", 0.0111, 0.3355, 0.5004], ["Si", "8f", 0.0933, 0.1703, 0.6279], ["Si", "8f", 0.2016, 0.2027, 0.1222], ["Si", "8f", 0.2066, 0.4615, 0.1249], ["O", "8f", 0.0517, 0.0574, 0.8739], ["O", "8f", 0.0561, 0.2815, 0.8748], ["O", "8f", 0.1096, 0.3327, 0.1237], ["O", "8f", 0.1452, 0.1491, 0.1936], ["O", "8f", 0.1523, 0.1546, 0.0479], ["O", "8f", 0.1547, 0.4876, 0.6974], ["O", "8f", 0.1581, 0.4849, 0.5524], ["O", "8f", 0.1911, 0.1721, 0.7022], ["O", "8f", 0.2009, 0.1703, 0.5565]], "relaxed_in": "r²SCAN", "starting_structure": "a measured one from the Crystallography Open Database"}, "ground_state": {"method": "r²SCAN", "program": "our DFT code", "energy_above_hull_meV_per_atom": 17, "magnetic_order": "none"}, "notes_on_the_results": {"notes": ["The limits are from vacancies of Ca, Si and O; the vacancy of a whole Si₃O₉ ion; interstitial Ca, Si and O; the antisites O on Ca, O on Si, Ca on O, Si on O and Si on Ca. Of the sites of Ca and O, only three each were calculated. Net charges are in brackets, with any spin. With its electrons paired, each is taken at its usual charges, or, if it has none, at growing charges of both signs, up to one that is too great for it, and beyond 4 only as far as its ions' full charges lead. Unpaired electrons are tried where one of those states has a level for them. A listed state needn't be the defect's stable one anywhere in the gap, and at a high charge may include carriers that the host traps beside it. No molecular ion was calculated as an interstitial. The supercell has 180 atoms, and its images lie 11.8 Å apart. There, at one mean-value k-point, away from Γ, VASP relaxed 132 defect structures with PBEsol, and then, with r²SCAN, each defect's best at each charge that it held. A relaxation stops, often at its first step in the second functional, once it is predicted to gain under 4 meV more in the first or 8 meV in the second, and that gain is counted. One that runs out of steps may have up to 50 meV left. The size correction (after Kumagai and Oba) uses a static permittivity of 7.6 to 10.1 by axis.", "Aligned by the mean electrostatic potential, HSE06's valence-band top lies 0.79 eV below r²SCAN's, and its conduction-band bottom 0.30 eV above r²SCAN's, whose gap is 5.45 eV with the supercell's settings. The chemical potentials are bounded by the crystal's competing phases, calculated in our DFT code with r²SCAN at 0 K, and by O₂ at 1000 K and 1 bar, with free energies from CODATA and the NIST-JANAF tables. Any lower form of its own formula is ignored.", "p-type limit: 1.12 eV, counted from the valence-band top into the gap. With the Fermi level there, interstitial Ca (2+) costs nothing. This is in the growth that favours p-type doping most, with chemical potentials, counted from the elements at 0 K, of −6.14 eV for Ca, −6.86 eV for Si and −1.10 eV for O, in equilibrium with O₂ gas at 1000 K and 1 bar and solid SiO₂ from the Materials Project.", "In that growth, with the Fermi level at the valence-band top, the formation energies, in the order in which the donors would pin it, are −2.23 eV for interstitial Ca (2+), −3.82 eV for interstitial Si (4+), −1.87 eV for Si on Ca (2+), −2.13 eV for Ca on O (4+), −2.86 eV for the Si₃O₉ vacancy (6+), −0.63 eV for the Si₃O₉ vacancy (5+, spin 1/2), −0.17 eV for the O vacancy (2+), 0.03 eV for interstitial Si (3+, spin 1/2), 0.75 eV for Si on O (4+), 0.88 eV for Ca on O (3+, spin 1/2), 1.96 eV for Ca on O (2+), 4.15 eV for Si on O (3+, spin 1/2), 1.53 eV for the O vacancy (+, spin 1/2), 2.46 eV for Si on Ca (+, spin 1/2), 7.17 eV for Si on O (2+), 4.15 eV for interstitial Ca (+, spin 1/2), 5.79 eV for O on Ca (+, spin 1/2), 5.92 eV for O on Si (+, spin 1/2) and 11.80 eV for Si on O (+, spin 1/2). Interstitial Ca (2+) has 9 O at 2.38 to 2.79 Å and 3 Si at 2.66 Å.", "n-type limit: not settled, since a calculation gave no energy for interstitial O (2−) and the atoms didn't settle around one form of O on Ca (4−), which might pin first. The structures that did settle put it at 0.60 eV or more, counted from the conduction-band bottom into the gap. With the Fermi level at that value, the Ca vacancy (2−) costs nothing. This is with chemical potentials, counted from the elements at 0 K, of −2.46 eV for Ca, 0.00 eV for Si and −4.61 eV for O, in equilibrium with elemental Si and solid Ca₃Si₂O₇ from the Materials Project.", "In that growth, with the Fermi level at the conduction-band bottom, the formation energies, in the order in which the acceptors would pin it, are −1.21 eV for the Ca vacancy (2−), −0.71 eV for O on Si (6−), 0.13 eV for the Si vacancy (4−), 0.77 eV for O on Ca (4−), 1.22 eV for O on Si (5−, spin 1/2), 2.20 eV for Si on O (4−), 1.80 eV for O on Ca (3−, spin 1/2), 1.35 eV for Si on O (2−), 2.30 eV for Si on O (3−, spin 1/2), 4.97 eV for O on Si (4−), 4.43 eV for O on Ca (2−), 7.15 eV for O on Si (3−, spin 1/2), 2.92 eV for Si on O (−, spin 1/2), 6.85 eV for Ca on O (2−), 3.78 eV for the Ca vacancy (−, spin 1/2), 9.26 eV for O on Si (2−), 6.67 eV for Ca on O (−, spin 1/2), 8.79 eV for O on Ca (−, spin 1/2) and 12.32 eV for O on Si (−, spin 1/2). Where a defect costs more at a greater charge, by these energies it never takes that charge with the Fermi level in the gap. For the Si vacancy (3−) there is only a rough estimate from PBEsol, by which it would pin the Fermi level later. Around the Ca vacancy (2−), its 8 nearest O (at first 2.30 to 2.67 Å away) move by up to 0.3 Å outwards.", "HSE06 often falls short in a gap this wide. DD-RSH-CAM, a hybrid whose exact exchange follows the crystal's screening in r²SCAN, puts the band edges 8.9 eV apart, by our DFT code and without spin–orbit coupling. In oxides that is often 0.5 eV or more too wide. With its edges in place of HSE06's, the same defects would give a p-type limit of 2.84 eV. That can't be trusted across so large a difference, but the limits from HSE06 are probably too hopeful.", "O on Ca (2+), O on Si (2+), Si on O (6+) and Si on O (5+) are left out, since each doesn't hold that charge here, and takes electrons from the valence band or from distant atoms. Ca on O (4−) and Ca on O (3−) are left out, since each doesn't hold that charge here, and gives electrons to the conduction band or to distant atoms. Whether a defect holds a charge was tested only in PBEsol or r²SCAN, so a state that is left out might be held with the Fermi level between r²SCAN's band edge and HSE06's. One of the runs for each of O on Si (2+), O on Ca (2−), O on Ca (4−), O on Si (4−) and Si on O (2−) gave no usable energy, so a cheaper form may have been missed. A hole or an electron in a wide orbital that is made of a band's own states is taken to move with that band's edge from r²SCAN to HSE06. The formation energies above include that change, which is 0.30 eV for interstitial Ca (+, spin 1/2).", "The remaining notes are on the crystal's structure and ground state.", "The crystal lies 17 meV per atom above another structure of this formula, a measured one (COD 9005777) in space group P-1."]}, "run_times": {"this_property": ["Our DFT code, r²SCAN single point (60 atoms, 12 k-points): 9 s on 16 vCPUs (AMD EPYC).", "Our DFT code, HSE06 single point (60 atoms, 9 k-points): 1.7 min on 32 vCPUs (AMD EPYC).", "Our DFT code, r²SCAN single point with band energies (60 atoms, 30 k-points, bands at 4 k-points): 29 s on 16 vCPUs (AMD EPYC).", "Our DFT code, r²SCAN DFPT Γ-point phonons, permittivity and Born charges with their ground state (60 atoms, 12 k-points, further k-points of its own for the field's response): 4.5 min on 16 vCPUs (AMD EPYC).", "pydefect, finite-size charge corrections, 160 runs: 2 to 5 s each on 4 vCPUs, summing to 8.0 min.", "Our DFT code, r²SCAN DFPT permittivity and Born charges with their ground state (60 atoms, 12 k-points, further k-points of its own for the field's response): 55 s on 16 vCPUs (AMD EPYC).", "Our DFT code, RPA@r²SCAN dielectric matrix at one q-point with its ground state (60 atoms, 3 k-points, 3,304 empty bands, 100 eV screening cutoff): 7.5 min on 16 vCPUs (AMD EPYC).", "Our DFT code, DD-RSH-CAM single point (60 atoms, 9 k-points): 2.6 min on 32 vCPUs (AMD EPYC).", "Its runs, timed or not, include those on the perfect crystal, and any on an element, but not those behind its hull of competing phases."]}}